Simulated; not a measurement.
{"material": "monolayer arsenene on Bi(01-12)", "family": "contacts to monolayer semiconductors", "design": {"channel": "arsenene", "contact": "Bi", "face": "(01-12)"}, "system": "monolayer arsenene on Bi(01-12)", "channel": "arsenene", "contact": "Bi", "contact_structure": "arsenic type", "contact_face": "(01-12)", "method": "One unstrained sheet on a slab of the contact, relaxed in r²SCAN+rVV10 by our DFT code, with 0.1 eV of Gaussian smearing, from a structure that the learned potential PET-MAD had chosen and relaxed. The Fermi level and the electrostatic potential are from r²SCAN+rVV10 single points in our DFT code. The work of separation is from r²SCAN+rVV10 single points on the whole and its two parts, in our DFT code. The free sheet's HSE06 band edges, from our DFT code, with corrections for spin–orbit coupling and the k-mesh from r²SCAN+rVV10 in VASP 6.6.1 (our patched build), are placed by the electrostatic potential at the sheet's innermost atoms. The values are the cells' weighted mean. The sheet can shift the work function even of this contact's underside, so that is taken from a single point on each bare slab, with the contact's atoms left in place, in r²SCAN+rVV10 in our DFT code. The change in the vacuum level is counted from that bare underside too, so it includes any change that the sheet makes by moving the contact's top atoms.", "check_against_measurements": {"summary": "Against published spectra of 18 monolayers on clean conductors (such as those of Bruix et al.), hole barriers were 0.20 eV off (root mean square, and 0.64 at worst), and the change from one channel to another 0.13 eV off, while three monolayer transistors' electron barriers (Xing et al. and Liu et al.) were 0.16 to 0.63 eV under the calculated ones. The change from one contact to another is much less sure: in those spectra it was 0.23 eV off, no better than predicting no change (0.20), and in devices, mostly of thicker flakes that were calculated as one sheet, it was 0.34 eV off against 0.42, a gain that rests on one laboratory's series, with only 5 of 14 large calculated changes measured at half their size or more. One more measured contact gave no result, as its relaxation didn't settle. A later comparison, with one spectrum each of MoSSe, WSSe, PtTe₂, phosphorene, arsenene and PbI₂ (such as that of Sakano et al.), was worse: their hole barriers were 0.38 eV off (0.73 for phosphorene), and a change of channel 0.41 eV, against 0.73 for predicting none. Beyond those, only the dichalcogenides of Mo and W, PtSe₂, InSe and GaSe were compared. The other properties, the metallic compounds and most of the other contacts weren't.", "properties": {"electron barrier": {"bar": "missed, with an error of 0.23 eV in a change of contact in spectra, against 0.20 for predicting no change, though it met the bar in devices and, over all the spectra, for a change of channel", "least_change_taken_as_resolved": "0.45 eV"}, "hole barrier": {"bar": "missed, with an error of 0.23 eV in a change of contact in spectra, against 0.20 for predicting no change, though it met the bar in devices and, over all the spectra, for a change of channel", "least_change_taken_as_resolved": "0.45 eV"}}, "failed": {"a barrier's change between two contacts, against spectra": "an error in a change of 0.23 eV, against a bar of 0.40 and 0.20 for predicting no change, though it beat that against devices"}}, "limits": "This is an ideal, clean and static contact to an undoped sheet, unlike a metal that is evaporated straight onto one. The free sheet's edges are moved rigidly, which leaves out the contact's screening of the gap and the mixing of their states. Barriers read from transistors can be far lower. Only pure Fe, Co and Ni have spin, and no charge density wave is looked for, though a contact's free top layer can relax into one. A thin slab's work function and the change in its vacuum level swing with its thickness, and the sheet can settle differently on each slab. Here the two slabs' changes are 0.25 eV apart (6.0% of the work function).", "definitions": "The electron barrier is the sheet's conduction edge less the Fermi level, and the hole barrier the Fermi level less its valence edge. The spacing is between the two facing planes of atoms. The work of separation parts the two without letting either relax.", "free_sheet": {"structure": "buckled honeycomb", "lattice_A": [3.559, 3.559], "ionisation_energy_eV": 5.683, "electron_affinity_eV": 3.578}, "values": {"electron_barrier_eV": 0.707, "hole_barrier_eV": 1.397, "work_function_of_slab_underside_eV": 4.138, "vacuum_level_change_on_adding_sheet_eV": 0.163, "rigid_work_of_separation_J_per_m2": 0.338, "spacing_between_outer_planes_A": 3.352}, "cells": [{"contact_thickness": "6 planes", "contact_strains": [0.0112, 0.0029], "area_A2": 197.5, "weight": 0.5, "values": {"electron_barrier_eV": 0.926, "hole_barrier_eV": 1.179, "work_function_of_slab_underside_eV": 4.228, "vacuum_level_change_on_adding_sheet_eV": 0.288, "rigid_work_of_separation_J_per_m2": 0.31, "spacing_between_outer_planes_A": 3.415}, "largest_force_eV_per_A": 0.037, "structure_from_learned_potential": {"cell_A": [[-10.678, 0.0, 0.0], [-3.559, -18.495, 0.0], [0.0, 0.0, 25.171]], "symbols": ["As", "As", "As", "As", "As", "As", "As", "As", "As", "As", "As", "As", "As", "As", "As", "As", "As", "As", "As", "As", "As", "As", "As", "As", "As", "As", "As", "As", "As", "As", "As", "As", "As", "As", "As", "As", "Bi", "Bi", "Bi", "Bi", "Bi", "Bi", "Bi", "Bi", "Bi", "Bi", "Bi", "Bi", "Bi", "Bi", "Bi", "Bi", "Bi", "Bi", "Bi", "Bi", "Bi", "Bi", "Bi", "Bi", "Bi", "Bi", "Bi", "Bi", "Bi", "Bi", "Bi", "Bi", "Bi", "Bi", "Bi", "Bi", "Bi", "Bi", "Bi", "Bi", "Bi", "Bi", "Bi", "Bi", "Bi", "Bi", "Bi", "Bi", "Bi", "Bi", "Bi", "Bi", "Bi", "Bi"], "positions_A": [[-20.543, -22.414, 16.714], [-18.779, -21.332, 18.06], [-16.97, -22.385, 16.735], [-15.186, -21.345, 18.088], [-18.721, -19.278, 16.683], [-16.984, -18.256, 18.112], [-13.433, -22.403, 16.7], [-11.655, -21.301, 18.011], [-15.228, -19.288, 16.707], [-13.406, -18.261, 18.017], [-16.95, -16.202, 16.728], [-15.198, -15.177, 18.137], [-18.747, -13.108, 16.668], [-16.982, -12.098, 18.085], [-11.678, -19.292, 16.555], [-9.911, -18.237, 17.924], [-13.465, -16.183, 16.68], [-11.64, -15.188, 18.016], [-15.186, -13.131, 16.742], [-13.42, -12.099, 18.138], [-16.978, -10.038, 16.712], [-15.199, -9.023, 18.104], [-9.872, -16.167, 16.571], [-8.114, -15.18, 18.017], [-11.658, -13.09, 16.719], [-9.838, -12.134, 18.103], [-13.4, -10.05, 16.757], [-11.639, -9.027, 18.171], [-15.207, -6.962, 16.744], [-13.419, -5.941, 18.115], [-9.845, -10.035, 16.81], [-8.035, -9.037, 18.17], [-11.609, -6.978, 16.786], [-9.849, -5.915, 18.165], [-8.07, -6.967, 16.819], [-6.282, -5.923, 18.162], [-0.3, 0.17, 13.39], [-6.639, -1.888, 13.389], [-2.247, -3.95, 13.404], [-8.571, -6.008, 13.404], [-4.231, -8.052, 13.393], [-10.533, -10.127, 13.419], [-6.211, -12.161, 13.384], [-12.548, -14.213, 13.394], [-8.209, -16.275, 13.382], [-11.759, -17.141, 13.44], [-3.845, -0.714, 13.418], [-10.139, -2.752, 13.412], [-5.793, -4.808, 13.4], [-12.113, -6.885, 13.408], [-7.744, -8.932, 13.381], [-3.432, -10.975, 13.415], [-9.744, -13.065, 13.394], [-5.426, -15.088, 13.397], [-11.31, -17.356, 10.224], [-3.401, -0.916, 10.224], [-9.728, -2.971, 10.224], [-5.378, -5.026, 10.224], [-11.706, -7.081, 10.224], [-7.356, -9.136, 10.224], [-3.005, -11.191, 10.224], [-9.333, -13.246, 10.224], [-4.983, -15.301, 10.224], [-8.446, -16.187, 10.183], [-4.096, -18.242, 10.183], [-6.865, -1.802, 10.183], [-2.514, -3.856, 10.183], [-8.842, -5.912, 10.183], [-4.492, -7.967, 10.183], [-10.82, -10.022, 10.183], [-6.469, -12.077, 10.183], [-12.797, -14.132, 10.183], [-8.383, -16.217, 7.0], [-4.033, -18.272, 7.0], [-6.801, -1.831, 7.0], [-2.451, -3.886, 7.0], [-8.779, -5.941, 7.0], [-4.428, -7.996, 7.0], [-10.756, -10.052, 7.0], [-6.406, -12.106, 7.0], [-12.734, -14.162, 7.0], [-5.519, -15.047, 7.072], [-11.847, -17.102, 7.072], [-3.937, -0.662, 7.072], [-10.265, -2.717, 7.072], [-5.915, -4.772, 7.072], [-1.564, -6.827, 7.072], [-7.892, -8.882, 7.072], [-3.542, -10.937, 7.072], [-9.87, -12.992, 7.072]]}, "structure_after_dft": {"cell_A": [[-10.678, 0.0, 0.0], [-3.559, -18.495, 0.0], [0.0, 0.0, 25.171]], "symbols": ["As", "As", "As", "As", "As", "As", "As", "As", "As", "As", "As", "As", "As", "As", "As", "As", "As", "As", "As", "As", "As", "As", "As", "As", "As", "As", "As", "As", "As", "As", "As", "As", "As", "As", "As", "As", "Bi", "Bi", "Bi", "Bi", "Bi", "Bi", "Bi", "Bi", "Bi", "Bi", "Bi", "Bi", "Bi", "Bi", "Bi", "Bi", "Bi", "Bi", "Bi", "Bi", "Bi", "Bi", "Bi", "Bi", "Bi", "Bi", "Bi", "Bi", "Bi", "Bi", "Bi", "Bi", "Bi", "Bi", "Bi", "Bi", "Bi", "Bi", "Bi", "Bi", "Bi", "Bi", "Bi", "Bi", "Bi", "Bi", "Bi", "Bi", "Bi", "Bi", "Bi", "Bi", "Bi", "Bi"], "positions_A": [[-20.538, -22.392, 16.865], [-18.78, -21.323, 18.23], [-16.999, -22.382, 16.875], [-15.187, -21.335, 18.181], [-18.744, -19.312, 16.794], [-16.985, -18.249, 18.169], [-13.423, -22.42, 16.828], [-11.664, -21.294, 18.144], [-15.256, -19.312, 16.754], [-13.425, -18.248, 18.019], [-16.964, -16.234, 16.732], [-15.195, -15.175, 18.099], [-18.756, -13.106, 16.652], [-16.975, -12.108, 18.053], [-11.664, -19.322, 16.642], [-9.918, -18.227, 18.01], [-13.475, -16.192, 16.642], [-11.656, -15.191, 17.987], [-15.17, -13.123, 16.712], [-13.424, -12.104, 18.141], [-16.981, -10.018, 16.732], [-15.203, -9.029, 18.139], [-9.872, -16.199, 16.591], [-8.113, -15.176, 18.005], [-11.659, -13.076, 16.715], [-9.834, -12.146, 18.111], [-13.377, -10.022, 16.807], [-11.639, -9.034, 18.269], [-15.209, -6.931, 16.839], [-13.427, -5.944, 18.24], [-9.86, -10.015, 16.868], [-8.029, -9.053, 18.225], [-11.609, -6.966, 16.916], [-9.85, -5.918, 18.3], [-8.082, -6.951, 16.924], [-6.286, -5.93, 18.274], [-0.256, 0.149, 13.357], [-6.585, -1.924, 13.356], [-2.227, -3.969, 13.364], [-8.563, -6.026, 13.361], [-4.227, -8.09, 13.358], [-10.537, -10.143, 13.369], [-6.213, -12.179, 13.346], [-12.526, -14.257, 13.359], [-8.17, -16.295, 13.339], [-11.716, -17.174, 13.3], [-3.807, -0.727, 13.287], [-10.129, -2.772, 13.302], [-5.781, -4.848, 13.289], [-12.124, -6.903, 13.3], [-7.759, -8.946, 13.284], [-3.432, -11.01, 13.298], [-9.745, -13.07, 13.284], [-5.398, -15.093, 13.283], [-11.31, -17.356, 10.162], [-3.401, -0.916, 10.162], [-9.728, -2.971, 10.162], [-5.378, -5.026, 10.162], [-11.706, -7.081, 10.162], [-7.356, -9.136, 10.162], [-3.005, -11.191, 10.162], [-9.333, -13.246, 10.162], [-4.983, -15.301, 10.162], [-8.446, -16.187, 10.188], [-4.096, -18.242, 10.188], [-6.865, -1.802, 10.188], [-2.514, -3.856, 10.188], [-8.842, -5.912, 10.188], [-4.492, -7.967, 10.188], [-10.82, -10.022, 10.188], [-6.469, -12.077, 10.188], [-12.797, -14.132, 10.188], [-8.383, -16.217, 7.033], [-4.033, -18.272, 7.033], [-6.801, -1.831, 7.033], [-2.451, -3.886, 7.033], [-8.779, -5.941, 7.033], [-4.428, -7.996, 7.033], [-10.756, -10.052, 7.033], [-6.406, -12.106, 7.033], [-12.734, -14.162, 7.033], [-5.519, -15.047, 7.01], [-11.847, -17.102, 7.01], [-3.937, -0.662, 7.01], [-10.265, -2.717, 7.01], [-5.915, -4.772, 7.01], [-1.564, -6.827, 7.01], [-7.892, -8.882, 7.01], [-3.542, -10.937, 7.01], [-9.87, -12.992, 7.01]]}}, {"contact_thickness": "8 planes", "contact_strains": [0.0112, 0.0029], "area_A2": 197.5, "weight": 0.5, "values": {"electron_barrier_eV": 0.489, "hole_barrier_eV": 1.616, "work_function_of_slab_underside_eV": 4.048, "vacuum_level_change_on_adding_sheet_eV": 0.038, "rigid_work_of_separation_J_per_m2": 0.365, "spacing_between_outer_planes_A": 3.289}, "largest_force_eV_per_A": 0.017, "structure_from_learned_potential": {"cell_A": [[-10.678, 0.0, 0.0], [-3.559, -18.495, 0.0], [0.0, 0.0, 28.54]], "symbols": ["As", "As", "As", "As", "As", "As", "As", "As", "As", "As", "As", "As", "As", "As", "As", "As", "As", "As", "As", "As", "As", "As", "As", "As", "As", "As", "As", "As", "As", "As", "As", "As", "As", "As", "As", "As", "Bi", "Bi", "Bi", "Bi", "Bi", "Bi", "Bi", "Bi", "Bi", "Bi", "Bi", "Bi", "Bi", "Bi", "Bi", "Bi", "Bi", "Bi", "Bi", "Bi", "Bi", "Bi", "Bi", "Bi", "Bi", "Bi", "Bi", "Bi", "Bi", "Bi", "Bi", "Bi", "Bi", "Bi", "Bi", "Bi", "Bi", "Bi", "Bi", "Bi", "Bi", "Bi", "Bi", "Bi", "Bi", "Bi", "Bi", "Bi", "Bi", "Bi", "Bi", "Bi", "Bi", "Bi", "Bi", "Bi", "Bi", "Bi", "Bi", "Bi", "Bi", "Bi", "Bi", "Bi", "Bi", "Bi", "Bi", "Bi", "Bi", "Bi", "Bi", "Bi"], "positions_A": [[-20.446, -22.438, 20.105], [-18.683, -21.386, 21.483], [-16.886, -22.433, 20.134], [-15.102, -21.391, 21.49], [-18.66, -19.344, 20.084], [-16.889, -18.308, 21.464], [-13.343, -22.451, 20.104], [-11.56, -21.367, 21.432], [-15.133, -19.362, 20.072], [-13.324, -18.303, 21.386], [-16.876, -16.28, 20.042], [-15.092, -15.226, 21.395], [-18.636, -13.169, 20.008], [-16.861, -12.152, 21.403], [-11.57, -19.351, 19.987], [-9.809, -18.288, 21.37], [-13.338, -16.256, 19.991], [-11.546, -15.229, 21.36], [-15.083, -13.168, 20.015], [-13.31, -12.149, 21.416], [-16.858, -10.08, 20.049], [-15.09, -9.074, 21.462], [-9.764, -16.24, 19.972], [-7.994, -15.229, 21.382], [-11.529, -13.145, 20.024], [-9.733, -12.175, 21.427], [-13.286, -10.062, 20.086], [-11.524, -9.079, 21.52], [-15.086, -6.999, 20.118], [-13.319, -5.985, 21.522], [-9.74, -10.077, 20.123], [-7.937, -9.08, 21.486], [-11.514, -7.01, 20.164], [-9.742, -5.973, 21.54], [-7.969, -7.001, 20.149], [-6.184, -5.976, 21.513], [-0.223, 0.12, 16.612], [-6.537, -1.941, 16.606], [-2.183, -3.996, 16.618], [-8.515, -6.051, 16.616], [-4.169, -8.104, 16.613], [-10.493, -10.162, 16.616], [-6.146, -12.213, 16.6], [-12.478, -14.266, 16.607], [-8.12, -16.327, 16.608], [-11.632, -17.21, 16.618], [-3.701, -0.784, 16.616], [-10.028, -2.82, 16.621], [-5.679, -4.881, 16.618], [-12.007, -6.95, 16.623], [-7.66, -8.993, 16.61], [-3.32, -11.048, 16.62], [-9.646, -13.118, 16.615], [-5.3, -15.156, 16.613], [-11.31, -17.356, 13.578], [-3.401, -0.916, 13.578], [-9.728, -2.971, 13.578], [-5.378, -5.026, 13.578], [-11.706, -7.081, 13.578], [-7.356, -9.136, 13.578], [-3.005, -11.191, 13.578], [-9.333, -13.246, 13.578], [-4.983, -15.301, 13.578], [-8.446, -16.187, 13.569], [-4.096, -18.242, 13.569], [-6.865, -1.802, 13.569], [-2.514, -3.856, 13.569], [-8.842, -5.912, 13.569], [-4.492, -7.967, 13.569], [-10.82, -10.022, 13.569], [-6.469, -12.077, 13.569], [-12.797, -14.132, 13.569], [-8.383, -16.217, 10.039], [-4.033, -18.272, 10.039], [-6.801, -1.831, 10.039], [-2.451, -3.886, 10.039], [-8.779, -5.941, 10.039], [-4.428, -7.996, 10.039], [-10.756, -10.052, 10.039], [-6.406, -12.106, 10.039], [-12.734, -14.162, 10.039], [-5.519, -15.047, 10.034], [-11.847, -17.102, 10.034], [-3.937, -0.662, 10.034], [-10.265, -2.717, 10.034], [-5.915, -4.772, 10.034], [-1.564, -6.827, 10.034], [-7.892, -8.882, 10.034], [-3.542, -10.937, 10.034], [-9.87, -12.992, 10.034], [-5.456, -15.077, 7.012], [-11.784, -17.132, 7.012], [-3.874, -0.692, 7.012], [-10.202, -2.747, 7.012], [-5.852, -4.802, 7.012], [-1.501, -6.857, 7.012], [-7.829, -8.912, 7.012], [-3.479, -10.967, 7.012], [-9.806, -13.022, 7.012], [-13.27, -13.908, 7.0], [-8.92, -15.963, 7.0], [-4.57, -18.018, 7.0], [-7.338, -1.578, 7.0], [-2.988, -3.633, 7.0], [-9.316, -5.688, 7.0], [-4.965, -7.743, 7.0], [-11.293, -9.798, 7.0], [-6.942, -11.853, 7.0]]}, "structure_after_dft": {"cell_A": [[-10.678, 0.0, 0.0], [-3.559, -18.495, 0.0], [0.0, 0.0, 28.54]], "symbols": ["As", "As", "As", "As", "As", "As", "As", "As", "As", "As", "As", "As", "As", "As", "As", "As", "As", "As", "As", "As", "As", "As", "As", "As", "As", "As", "As", "As", "As", "As", "As", "As", "As", "As", "As", "As", "Bi", "Bi", "Bi", "Bi", "Bi", "Bi", "Bi", "Bi", "Bi", "Bi", "Bi", "Bi", "Bi", "Bi", "Bi", "Bi", "Bi", "Bi", "Bi", "Bi", "Bi", "Bi", "Bi", "Bi", "Bi", "Bi", "Bi", "Bi", "Bi", "Bi", "Bi", "Bi", "Bi", "Bi", "Bi", "Bi", "Bi", "Bi", "Bi", "Bi", "Bi", "Bi", "Bi", "Bi", "Bi", "Bi", "Bi", "Bi", "Bi", "Bi", "Bi", "Bi", "Bi", "Bi", "Bi", "Bi", "Bi", "Bi", "Bi", "Bi", "Bi", "Bi", "Bi", "Bi", "Bi", "Bi", "Bi", "Bi", "Bi", "Bi", "Bi", "Bi"], "positions_A": [[-20.444, -22.438, 20.028], [-18.699, -21.367, 21.407], [-16.897, -22.441, 20.084], [-15.086, -21.386, 21.38], [-18.667, -19.366, 19.955], [-16.893, -18.308, 21.309], [-13.337, -22.482, 20.014], [-11.574, -21.336, 21.305], [-15.159, -19.389, 19.911], [-13.336, -18.292, 21.163], [-16.87, -16.294, 19.864], [-15.087, -15.226, 21.208], [-18.636, -13.149, 19.828], [-16.844, -12.165, 21.229], [-11.572, -19.369, 19.79], [-9.839, -18.268, 21.171], [-13.362, -16.25, 19.764], [-11.564, -15.234, 21.128], [-15.065, -13.162, 19.839], [-13.31, -12.149, 21.264], [-16.866, -10.066, 19.921], [-15.087, -9.077, 21.327], [-9.77, -16.245, 19.744], [-8.004, -15.233, 21.161], [-11.524, -13.117, 19.856], [-9.719, -12.199, 21.288], [-13.261, -10.044, 19.971], [-11.522, -9.09, 21.458], [-15.087, -6.973, 20.034], [-13.329, -5.994, 21.469], [-9.729, -10.059, 20.058], [-7.906, -9.103, 21.426], [-11.507, -7.006, 20.136], [-9.733, -5.97, 21.502], [-7.975, -7.01, 20.111], [-6.183, -5.967, 21.447], [-0.212, 0.137, 16.647], [-6.511, -1.96, 16.66], [-2.173, -3.998, 16.653], [-8.524, -6.035, 16.659], [-4.178, -8.127, 16.652], [-10.513, -10.164, 16.652], [-6.182, -12.202, 16.641], [-12.491, -14.287, 16.645], [-8.114, -16.334, 16.64], [-11.621, -17.22, 16.657], [-3.684, -0.789, 16.639], [-10.035, -2.8, 16.653], [-5.678, -4.905, 16.656], [-12.03, -6.956, 16.645], [-7.695, -8.978, 16.652], [-3.351, -11.069, 16.65], [-9.674, -13.119, 16.646], [-5.309, -15.134, 16.642], [-11.31, -17.356, 13.614], [-3.401, -0.916, 13.614], [-9.728, -2.971, 13.614], [-5.378, -5.026, 13.614], [-11.706, -7.081, 13.614], [-7.356, -9.136, 13.614], [-3.005, -11.191, 13.614], [-9.333, -13.246, 13.614], [-4.983, -15.301, 13.614], [-8.446, -16.187, 13.6], [-4.096, -18.242, 13.6], [-6.865, -1.802, 13.6], [-2.514, -3.856, 13.6], [-8.842, -5.912, 13.6], [-4.492, -7.967, 13.6], [-10.82, -10.022, 13.6], [-6.469, -12.077, 13.6], [-12.797, -14.132, 13.6], [-8.383, -16.217, 10.13], [-4.033, -18.272, 10.13], [-6.801, -1.831, 10.13], [-2.451, -3.886, 10.13], [-8.779, -5.941, 10.13], [-4.428, -7.996, 10.13], [-10.756, -10.052, 10.13], [-6.406, -12.106, 10.13], [-12.734, -14.162, 10.13], [-5.519, -15.047, 10.129], [-11.847, -17.102, 10.129], [-3.937, -0.662, 10.129], [-10.265, -2.717, 10.129], [-5.915, -4.772, 10.129], [-1.564, -6.827, 10.129], [-7.892, -8.882, 10.129], [-3.542, -10.937, 10.129], [-9.87, -12.992, 10.129], [-5.456, -15.077, 7.116], [-11.784, -17.132, 7.116], [-3.874, -0.692, 7.116], [-10.202, -2.747, 7.116], [-5.852, -4.802, 7.116], [-1.501, -6.857, 7.116], [-7.829, -8.912, 7.116], [-3.479, -10.967, 7.116], [-9.806, -13.022, 7.116], [-13.27, -13.908, 7.098], [-8.92, -15.963, 7.098], [-4.57, -18.018, 7.098], [-7.338, -1.578, 7.098], [-2.988, -3.633, 7.098], [-9.316, -5.688, 7.098], [-4.965, -7.743, 7.098], [-11.293, -9.798, 7.098], [-6.942, -11.853, 7.098]]}}], "notes_on_the_results": {"notes": ["in the first cell, the slab no longer has its crystal's structure, since two of its planes that were built 0.21 Å apart are now nearly level (0.03 Å apart)", "in the second cell, the slab no longer has its crystal's structure, since two of its planes that were built 0.21 Å apart are now nearly level (0.00 Å apart)"]}, "run_times": ["starting structure from the learned potential PET-MAD, 2 runs (90 to 108 atoms): 31 to 36 s each on 16 vCPUs (Intel Xeon).", "r²SCAN+rVV10 relaxation in our DFT code (90 atoms): 1,387 s on 16 vCPUs (AMD EPYC).", "r²SCAN+rVV10 single point in our DFT code, 2 runs (90 to 108 atoms): 101 to 443 s each on 60 vCPUs (AMD EPYC, Intel Xeon).", "r²SCAN+rVV10 single points on the whole and its two parts in our DFT code (90 atoms): 418 s on 16 vCPUs (Intel Xeon).", "r²SCAN+rVV10 relaxation in our DFT code (108 atoms): 1,195 s on 60 vCPUs (Intel Xeon).", "r²SCAN+rVV10 single points on the whole and its two parts in our DFT code (108 atoms): 251 s on 60 vCPUs (AMD EPYC).", "single point in r²SCAN+rVV10, in our DFT code, 2 runs (54 to 72 atoms): 80 to 132 s each on 16 vCPUs (AMD EPYC, Intel Xeon)."]}